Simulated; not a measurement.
{"formula": "Na3WF8", "space_group": "C2/c", "property": "magnetic ordering temperature, exchange couplings and magnons", "method": {"name": "r²SCAN+U (U = 3 eV on W) fit to collinear orders' energies, with a classical Monte Carlo", "program": "The DFT code and UppASD 6.0.2", "known_error": "On oxides and fluorides with a U it was mostly too low, and came within a quarter of the measured ordering temperature for 7 of 9 in our first test but only 1 of 11 in a second, where it gave 0.1 to 2 times the measured one, and it was far too high for a ferromagnetic iodide."}, "notes": ["These values belong to the calculated collinear order, which may well not be the real one, and another order would have others.", "The couplings are from the energies of collinear orders, with the relaxed crystal held. 15 runs were made, in cells of up to 48 atoms. The k-meshes have 16 to 50 points.", "The model leaves out anisotropy, which can hold a collinear order against a small gain.", "The Curie–Weiss temperature is much rougher than an ordering temperature, and can have the wrong sign where couplings compete.", "A coupling's neighbours are the number of such pairs that an atom of its first site has, on average.", "With the same couplings, quantum spins S would have mean-field and Curie–Weiss temperatures (S + 1)/S times as large as these classical ones.", "With a U the couplings and magnons may still be too strong. Classical spins order too low, which can hide that in the temperature.", "The values leave out spin–orbit coupling.", "The remaining notes are on the crystal's structure and ground state.", "The gap in r²SCAN+U may be too narrow, but a U on Mo or W can also open a gap in a crystal that is really a metal.", "The magnetic orders were compared without spin–orbit coupling, which is strong on W, and can change which is lowest.", "r²SCAN+U can choose the wrong magnetic order, or give one to a crystal that really has none.", "A U can give moments to a compound with one d electron that really has none, as it does the metal SrVO₃, and VO₂, whose ions really pair."], "caution": "Some of these results are doubtful; see the notes after them.", "structure": {"cell": {"a": 11.446, "b": 5.3, "c": 11.13, "beta": 120.48}, "sites": [["Na", "4c", 0.25, 0.25, 0], ["Na", "8f", 0.1341, 0.243, 0.6004], ["W", "4e", 0, 0.3166, 0.25], ["F", "8f", 0.0591, 0.4696, 0.9202], ["F", "8f", 0.0641, 0.1323, 0.1397], ["F", "8f", 0.1568, 0.112, 0.3905], ["F", "8f", 0.1662, 0.4889, 0.7846]], "relaxed_in": "r²SCAN+U (U = 3 eV on W)", "starting_structure": "a guess, made by putting other elements into another crystal's structure, and relaxing or resizing it with learned potentials"}, "values": {"curie_temperature_K": null, "mean_field_temperature_K": null, "curie_weiss_temperature_K": -0.56, "model_keeps_the_order": false, "magnon_bandwidth_meV": null, "mean_spins_with_what_they_induce_μB": {"W": 1.0}, "chief_couplings": [{"pair": "W–W", "distance_Å": 5.3, "neighbours": 2, "J_meV": -0.04}, {"pair": "W–W", "distance_Å": 5.65, "neighbours": 2, "J_meV": -0.06}, {"pair": "W–W", "distance_Å": 5.89, "neighbours": 2, "J_meV": 0.04}, {"pair": "W–W", "distance_Å": 6.31, "neighbours": 4, "J_meV": -0.01}, {"pair": "W–W", "distance_Å": 6.5, "neighbours": 2, "J_meV": -0.01}, {"pair": "W–W", "distance_Å": 7.25, "neighbours": 2, "J_meV": 0.0}]}, "ground_state": {"method": "r²SCAN+U", "program": "dft", "energy_above_hull_meV_per_atom": 0, "magnetic_order": "ferromagnetic", "kind_of_order_is_decided_in_this_method": false}, "notes_on_the_results": {"notes": ["They are fitted to E = −Σ J e·e over pairs of unit vectors, so a positive J favours parallel spins. There are 6 couplings, out to 7.2 Å, which take in those of longer bonds. The fit misses the energies by 0.00 meV per spin, where those energies span 0.22 meV per spin. One of the orders lies 0.17 meV per spin below the calculated order.", "All of one atom's couplings add up to: W −0.14 meV.", "Cooled in UppASD, the model ends in a spiral with a period of about 7.7 Å, 0.19 meV per spin below this order. In that state the W–W pairs at 5.30 Å that are parallel in this order have a mean cosine of −0.92, and the W–W pairs at 5.65 Å that are parallel in this order have a mean cosine of −0.82.", "In a classical Monte Carlo (UppASD) the cooled state orders at 0.54 K, against 0.90 K in mean field. Since that state isn't the collinear order that was calculated, neither of its temperatures is given as a value.", "The remaining notes are on the crystal's structure and ground state.", "The magnetic order is undecided, since the lowest states are too close to rank with confidence.", "The gap depends on the order: in r²SCAN+U and on the same k-points, another state, with opposed spins and no net moment, has a gap that is 0.09 eV wider."]}, "run_times": {"this_property": ["r²SCAN+U single point, 15 runs (spin-polarised): from 5 s (24 atoms, 50 k-points) to 25 s (48 atoms, 16 k-points) on 16 vCPUs, summing to 3.3 min.", "UppASD, classical Heisenberg Monte Carlo temperature scan with the model's ground state (2 spins and 14 couplings per cell, supercells of some thousands of spins): 21 s on 16 vCPUs (Intel Xeon).", "Together these used 58 vCPU-minutes."]}}